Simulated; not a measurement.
{"material": "amorphous Si₈₉N₁₁ at 2.512 g/cm³", "nominal_atomic_percent": {"N": 11.0, "Si": 89.0}, "how_its_cells_were_made": "Learned potentials (NEPs) cooled 6 melts of about 100 atoms (starting temperature 2500 to 2900 K) at 4.7 to 320 K/ps, at the stated density. Of several coolings of each, the amorphous one of lowest energy was annealed by the learned potential PET-MAD. The amorphous ones were 6 from NEP89. VASP, in r²SCAN+rVV10 without spin, then relaxed each glass's atoms at 0 K. Springs hindered gas molecules from forming while it was hot. The density is an input. So fast a quench leaves far more dangling bonds than a real film has, and the composition may really crystallise or unmix.", "cells": 6, "density": {"method": "It's an input.", "g_per_cm3": 2.51}, "pressure": {"method": "The static pressure at that density, in r²SCAN+rVV10 by our DFT code.", "known_error": "It was within 1.5 GPa of VASP's in 19 films. It depends on the quench, and isn't a prediction of a deposited film's stress.", "gpa": 2.7}, "thermal_conductivity": {"method": "Calculated by the harmonic theory of Allen and Feldman, in r²SCAN+rVV10 without spin, by our plane-wave PAW DFT code. That relaxed each cell's atoms again at its volume, to 0.003 eV/Å, and found its force constants by perturbation theory, at 500 eV and the k-point (¼, ¼, ¼). They were interpolated to 4×4×4 wavevectors. The long-ranged forces of the Born charges are left out in every cell, where the filled and empty levels at that k-point, which may be a defect's, lie within 0.5 eV, and the levels there are smeared by 0.05 eV. A mode's diffusivity sums its couplings to the others by the heat flux, and we gave that sum's delta function a Gaussian's standard deviation of 1.1 to 1.2 meV, which is four spacings of the lower half of the modes. The modes have Bose–Einstein statistics, and the structure is frozen at every temperature. Anharmonicity, the long free paths of sound waves, any electrons' heat and a film's interfaces are left out.", "known_error": "It failed its check, and can read far too low. For 17 films of silicon nitride, silicon and carbon at room temperature, it gave a median 0.7 of the measured value, and 0.4 to 1.0 for eight in ten. It told them apart no better than one constant does. Hydrogenated silicon came out at a third of the measured value, and a bulk diamond-like carbon at under a tenth. Three carbon films read 0.8 to 1.5 at room temperature, and 0.4 to 0.9 at 100 K.", "numerical_tests": "In tests on ten networks' cells, more k-points moved the value at 300 K by 1% or less, and the Born charges' forces by up to 3%. Twice the atoms raised silicon's by 11%. VASP's force constants, with our own sum, agreed within about 1% in one cell.", "cautions": ["Some of these results are doubtful; see the notes after them."], "at_300_k_w_per_m_k": 0.789, "its_standard_error_over_the_cells": 0.01, "by_cell_at_300_k_w_per_m_k": {"1": 0.832, "2": 0.811, "3": 0.783, "4": 0.791, "5": 0.775, "6": 0.741}, "thermal_diffusivity_at_300_k_mm2_per_s": 0.437, "by_temperature_w_per_m_k": {"100 K": 0.455, "150 K": 0.61, "200 K": 0.7, "250 K": 0.755, "300 K": 0.789, "400 K": 0.827, "500 K": 0.846, "600 K": 0.857}, "notes_on_the_results": {"cautions": ["In cell 2, halving or doubling the Gaussian changes the value at 300 K by 10%.", "In every cell, halving or doubling the Gaussian changes the value at 100 K by 11 to 17%."]}}, "minimum_thermal_conductivity": {"method": "Cahill and Pohl's formula, for comparison, with the speeds of sound from Voigt's averages of VASP's r²SCAN+rVV10 elastic constants. For those a learned potential proposed how the ions follow a strain.", "known_error": "For 17 films, the value at 300 K was a median 0.75 of the measured one, and 0.55 to 1.5 for eight in ten. It told them apart no better than one constant does.", "longitudinal_and_transverse_speeds_km_per_s": [7.99, 4.47], "at_300_k_w_per_m_k": 1.1, "at_high_temperature_w_per_m_k": 1.4}, "thermodynamics": {"method": "Our harmonic sums over the same r²SCAN+rVV10 modes of our DFT code, at constant volume.", "known_error": "They weren't checked against measurements. They leave out anharmonicity, expansion, the glass transition and the configurational entropy.", "heat_capacity_j_per_g_k": {"100 K": 0.279, "150 K": 0.442, "200 K": 0.567, "250 K": 0.656, "300 K": 0.719, "400 K": 0.798, "500 K": 0.843, "600 K": 0.87}, "vibrational_entropy_at_300_k_j_per_k_and_mole_of_atoms": 18.9, "zero_point_energy_mev_per_atom": 67.4}, "vibrations": {"method": "Our sums over the same harmonic r²SCAN+rVV10 modes and Allen–Feldman diffusivities of our DFT code, with the cells pooled. A participation ratio is 1 where all atoms share a mode's energy equally.", "known_error": "They weren't checked against measurements. In four cells of various glasses, VASP's wavenumbers agreed within about 5 cm⁻¹ (root mean square). So small a cell describes the lowest band poorly, and overstates a localised mode's participation ratio.", "columns": ["per cent of the modes", "their mean diffusivity in mm²/s", "per cent of the conductivity at 300 K", "their mean participation ratio at Γ"], "by_wavenumber_per_cm": {"0 to 100": [4.3, 1.356, 17.4, 0.42], "100 to 200": [23.8, 0.581, 39.6, 0.53], "200 to 300": [13.0, 0.601, 20.8, 0.49], "300 to 400": [16.3, 0.36, 14.0, 0.47], "400 to 500": [22.2, 0.152, 7.0, 0.37], "500 to 600": [12.4, 0.052, 1.2, 0.18], "600 to 700": [0.6, 0.006, 0.0, 0.07], "700 to 800": [1.6, 0.004, 0.0, 0.03], "800 to 900": [3.4, 0.009, 0.0, 0.04], "900 to 1000": [2.1, 0.008, 0.0, 0.03], "1000 to 1100": [0.1, 0.0, 0.0, 0.02], "1100 to 1200": [0.1, 0.0, 0.0, 0.02]}}, "run_times": ["r²SCAN+rVV10 relaxation, perturbation theory and Allen–Feldman sums in our DFT code, 6 runs (97 to 104 atoms): 506 to 844 s each on 16 vCPUs (AMD EPYC)."]}